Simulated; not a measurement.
{"material": "amorphous Hf₄₀Ta₃₀Zr₃₀ oxide", "family": "optical oxide films and glasses", "design": {"base": "Hf", "second": "Ta", "second_percent": 30, "third": "Zr", "third_percent": 30, "fourth": null, "fourth_percent": 0}, "nominal_atomic_percent": {"Hf": 12.7, "O": 68.25, "Ta": 9.52, "Zr": 9.52}, "method": "One cell of this glass, which learned potentials quenched from the melt and DFT then relaxed. One cell's values scatter about the glass's. Springs kept the hot anions from pairing. So fast a quench leaves more disorder than a real glass has, and the composition may really crystallise or unmix. VASP then calculated the cells in r²SCAN+rVV10 at one k-point, without spin. A cell counts as relaxed if no force is over 0.15 eV/Å. A learned potential proposes how the ions follow a strain or a field, and directions in which it slides are pinned. That can leave one cell's modulus a fifth too high. The moduli are Voigt's averages, an upper bound. Neighbours are counted within 1.32 times the cation's usual distance to its three nearest anions, and their means are over the cations. The mean bond length averages each kind of bond's median. The formation energy is from the elements' crystals and molecules, whose runs had their own cutoff and k-meshes, with no correction. The electrons' responses are plain r²SCAN's. The spectrum is of independent electrons on a finer mesh, with the empty bands raised by HSE06's shift. Tauc's line is fitted where α is 30,000 to 200,000 per cm, and no gap is given where it ends well below the cells' lowest transitions. The index is at 633 nm, from ε∞ in a finite field, with that spectrum's dispersion.", "check_against_measurements": {"summary": "Against measurements on dense films and bulk glasses of oxides and oxynitrides, this method's mean error, and its root-mean-square error in a change, were: density 1% low and 5% (45 cases); Young's modulus 18% low and 21% (29 cases); index 1% high and 3% (34 cases); dielectric constant κ 3% low and 37% (76 cases); Tauc gap 13% low and 23% (31 cases, and 1 with no value). Over amorphous materials of all sorts, they were 1% high and 2% for 50 bond lengths, and 1% high and 13% for 53 coordination numbers. No formation energy or thermal conductivity was compared.", "properties": {"density": {"bar": "met", "least_change_taken_as_resolved": "12%"}, "Young's modulus": {"bar": "missed, with an error in a change of 21% (23% among films), against a bar of 11% and 64% for predicting no change", "least_change_taken_as_resolved": "26%"}, "refractive index": {"bar": "missed, with an error in a change of 4.1% among films, against a bar of 3.5% and 19% for predicting no change", "least_change_taken_as_resolved": "7%"}, "dielectric constant κ": {"bar": "missed, with an error in a change of 37% (45% among films), against a bar of 15% and 90% for predicting no change", "least_change_taken_as_resolved": "57%"}, "Tauc gap": {"bar": "missed, with an error in a change of 23%, against a bar of 9% and 39% for predicting no change", "least_change_taken_as_resolved": "26%"}, "mean bond length": {"bar": "missed, with an error in a change of 2.7% among films, against a bar of 2% and 22% for predicting no change", "least_change_taken_as_resolved": "4%"}, "mean coordination number": {"bar": "missed, with an error in a change of 13% (15% among films), against a bar of 10% and 69% for predicting no change", "least_change_taken_as_resolved": "17%"}}}, "known_limit": "In the comparison with measurements, five of nine films with much La or Zr had a calculated κ of 1.6 to 1.8 times the measured one, though two of LaLuO₃ had a third too little. So a rise in κ that comes from adding either may not be real.", "atoms_in_the_cell": {"Hf": 13, "O": 71, "Ta": 10, "Zr": 10}, "density_g_per_cm3": 7.502, "youngs_modulus_gpa": 120.768, "mean_coordination": 6.182, "mean_bond_length_angstrom": 2.069, "formation_energy_ev_per_atom": -3.472, "static_dielectric_constant": 18.364, "refractive_index": 2.094, "tauc_gap_ev": 4.992, "bulk_modulus_gpa": 115.83, "shear_modulus_gpa": 45.531, "electronic_dielectric_constant": 4.238, "hse06_gap_between_levels_at_gamma_ev": 4.915, "failures": [], "structure_from_the_learned_potential": {"cubic_cell_side_angstrom": 11.199, "positions_angstrom": {"Hf": [[5.952, 10.639, 9.088], [7.635, 5.088, 7.531], [4.004, 9.341, 0.745], [7.082, 1.936, 0.883], [11.089, 6.27, 8.876], [5.473, 0.02, 5.879], [5.692, 2.595, 8.879], [8.89, 8.759, 8.985], [10.612, 2.986, 7.763], [10.821, 9.336, 5.687], [5.655, 6.694, 1.745], [3.123, 4.645, 3.559], [8.646, 0.283, 3.936]], "O": [[2.092, 0.643, 3.741], [3.824, 4.919, 10.377], [2.435, 8.887, 2.303], [5.263, 8.698, 2.205], [2.518, 3.166, 4.878], [0.286, 1.345, 1.783], [0.352, 5.82, 6.901], [9.889, 8.57, 7.256], [7.274, 4.161, 9.37], [0.318, 6.888, 2.347], [4.743, 4.931, 1.913], [4.951, 9.844, 7.472], [6.221, 6.968, 3.726], [2.535, 8.721, 10.593], [10.755, 8.058, 9.729], [5.446, 9.864, 10.788], [4.582, 6.996, 8.536], [1.238, 5.988, 10.475], [6.828, 8.512, 8.59], [3.336, 11.089, 1.655], [1.304, 8.104, 5.46], [11.056, 9.458, 0.987], [1.763, 10.714, 8.647], [10.65, 4.364, 9.12], [4.249, 7.259, 0.428], [9.482, 6.642, 5.008], [10.963, 3.45, 0.623], [8.552, 7.743, 2.608], [4.288, 0.731, 9.404], [4.713, 4.637, 4.671], [4.433, 10.442, 4.213], [1.844, 7.217, 8.282], [11.097, 3.122, 5.74], [1.295, 2.092, 7.533], [8.387, 8.788, 11.023], [0.191, 11.114, 6.086], [9.213, 4.387, 6.664], [10.918, 1.72, 9.6], [9.034, 9.552, 4.715], [7.97, 10.626, 8.672], [5.992, 1.098, 7.571], [9.018, 1.344, 0.266], [6.061, 3.826, 7.185], [6.249, 8.958, 5.473], [9.807, 5.956, 0.179], [5.392, 2.874, 11.174], [1.36, 0.051, 0.052], [3.34, 6.897, 3.47], [10.491, 4.347, 3.142], [5.729, 0.975, 2.064], [6.914, 6.702, 6.54], [0.358, 9.392, 3.614], [6.952, 6.328, 0.3], [8.095, 1.939, 2.734], [10.336, 1.354, 3.989], [3.591, 2.715, 2.43], [3.127, 5.045, 6.799], [4.891, 1.729, 4.77], [2.206, 4.703, 1.624], [3.838, 2.832, 8.137], [8.522, 10.527, 2.152], [3.281, 0.681, 6.441], [10.126, 10.48, 9.598], [7.244, 0.423, 5.212], [2.405, 2.641, 10.909], [3.907, 7.653, 6.032], [8.747, 6.342, 8.942], [8.938, 1.962, 8.101], [6.964, 1.207, 10.078], [1.459, 5.755, 4.567], [8.072, 3.777, 0.794]], "Ta": [[8.99, 0.83, 9.596], [1.49, 7.714, 3.489], [0.742, 1.881, 11.162], [2.813, 1.012, 8.18], [8.204, 5.228, 10.764], [9.244, 9.007, 1.408], [2.214, 6.567, 6.524], [4.161, 1.003, 3.083], [5.574, 7.954, 7.284], [3.812, 3.764, 0.607]], "Zr": [[10.657, 5.031, 5.111], [1.293, 10.701, 2.217], [7.934, 7.752, 4.582], [1.14, 1.546, 5.342], [3.157, 6.79, 9.968], [9.94, 2.627, 2.318], [4.266, 3.361, 6.076], [0.796, 9.657, 10.068], [4.71, 8.406, 4.174], [0.378, 5.363, 1.018]]}}, "structure_relaxed_by_dft": {"cubic_cell_side_angstrom": 11.1, "positions_angstrom": {"Hf": [[5.932, 10.539, 9.052], [7.619, 5.104, 7.415], [3.906, 9.267, 0.838], [7.092, 1.706, 0.954], [10.994, 6.092, 8.994], [5.472, 0.018, 5.869], [5.866, 2.601, 8.829], [8.773, 8.627, 8.719], [10.451, 3.026, 7.67], [10.562, 9.371, 5.56], [5.939, 6.771, 1.723], [3.102, 4.62, 3.586], [8.358, 0.228, 3.67]], "O": [[2.098, 0.63, 3.87], [3.838, 4.81, 10.317], [2.38, 8.866, 2.431], [5.255, 8.687, 2.245], [2.506, 3.176, 4.877], [0.768, 1.658, 1.806], [0.347, 5.403, 7.032], [9.141, 8.544, 6.707], [7.239, 4.169, 9.229], [0.254, 6.864, 2.412], [4.934, 4.967, 1.855], [4.818, 9.809, 7.467], [6.037, 6.878, 3.817], [2.446, 8.602, 10.605], [10.735, 8.044, 9.177], [5.323, 9.882, 10.778], [4.516, 6.862, 8.479], [1.293, 5.807, 10.444], [6.658, 8.462, 8.578], [3.171, 11.062, 1.637], [0.946, 7.897, 5.606], [10.558, 9.465, 1.417], [1.967, 10.86, 8.648], [10.017, 4.293, 9.155], [4.389, 7.229, 0.44], [9.238, 6.341, 4.777], [10.947, 3.428, 0.453], [7.933, 7.6, 2.387], [4.454, 0.905, 9.406], [4.757, 4.535, 4.567], [4.355, 10.373, 4.229], [1.84, 7.053, 8.299], [10.906, 2.862, 5.579], [1.345, 2.395, 7.612], [8.349, 8.735, 10.78], [0.14, 11.071, 6.153], [9.119, 4.281, 6.507], [10.844, 1.707, 9.425], [8.936, 9.368, 4.157], [7.911, 10.52, 8.564], [6.024, 1.087, 7.521], [9.198, 1.221, 0.332], [6.172, 3.75, 7.025], [6.108, 8.914, 5.474], [9.933, 6.01, 0.004], [5.531, 2.828, 0.045], [1.005, 11.006, 0.113], [3.223, 6.807, 3.519], [10.531, 4.225, 2.99], [5.628, 0.947, 2.104], [6.769, 6.674, 6.479], [0.443, 9.36, 3.781], [7.084, 6.112, 0.216], [8.045, 2.046, 2.765], [10.256, 0.77, 3.383], [3.572, 2.74, 2.428], [3.193, 5.003, 6.669], [4.917, 1.699, 4.744], [2.295, 4.711, 1.607], [4.018, 3.066, 8.186], [7.799, 10.602, 1.837], [3.301, 1.057, 6.588], [10.123, 10.339, 9.301], [7.29, 0.304, 5.254], [2.507, 2.42, 10.471], [3.711, 7.657, 6.038], [8.673, 6.413, 8.747], [8.817, 1.932, 8.008], [7.055, 1.154, 10.039], [1.388, 5.676, 4.611], [8.221, 3.584, 0.708]], "Ta": [[9.007, 0.784, 9.487], [1.399, 7.651, 3.591], [0.833, 1.839, 10.983], [2.907, 1.434, 8.424], [8.37, 5.018, 10.592], [8.769, 9.026, 1.414], [2.125, 6.437, 6.535], [4.036, 0.962, 3.103], [5.423, 7.92, 7.248], [4.019, 3.777, 0.724]], "Zr": [[10.547, 4.847, 5.021], [1.051, 10.714, 2.324], [7.784, 7.651, 4.647], [1.384, 1.532, 5.564], [3.188, 6.671, 9.981], [9.946, 2.491, 2.127], [4.372, 3.308, 6.041], [0.916, 9.618, 9.726], [4.575, 8.317, 4.137], [0.406, 5.27, 1.151]]}}, "run_times": ["melt and quench on the learned potential PET-MAD-S 1.6 (with VASP's single points, to correct its pressure), 6 runs (97 to 104 atoms): 7,730 to 11,107 s each on 4 vCPUs (AMD EPYC).", "r²SCAN+rVV10 relaxation in VASP, 6 runs (97 to 104 atoms): 502 to 1,584 s each on 16 vCPUs (AMD EPYC, Intel Xeon).", "r²SCAN response to a field in VASP, 4 runs (101 to 104 atoms): 1,730 to 3,017 s each on 16 vCPUs (AMD EPYC, Intel Xeon).", "r²SCAN+rVV10 force constants in VASP, 4 runs (101 to 104 atoms): 841 to 1,089 s each on 16 vCPUs (AMD EPYC).", "r²SCAN+rVV10 elastic constants in VASP, 6 runs (97 to 104 atoms): 1,134 to 2,116 s each on 16 vCPUs (AMD EPYC).", "HSE06 levels in VASP, 4 runs (101 to 104 atoms): 300 to 462 s each on 16 vCPUs (AMD EPYC).", "r²SCAN optical spectrum in VASP, 4 runs (101 to 104 atoms): 857 to 1,248 s each on 16 vCPUs (AMD EPYC)."]}